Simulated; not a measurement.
{"formula": "CsNa2Y2(BO3)(PO4)2", "space_group": "Cmcm", "property": "Bader charges", "method": {"name": "r²SCAN, with Bader's analysis of the density", "program": "our DFT code", "known_error": "In our tests on over 100 crystals, our DFT code's and VASP's mean charges of an element differed by 0.01 e in the median, and by about 0.3 e at most, in perchlorates, where our DFT code's match a calculation with all the electrons."}, "notes": ["A Bader charge is not an oxidation state: in a salt it's usually smaller, and in an alloy it also counts how the atoms share the space.", "Our own script averages the atoms' charges, and gives any maximum of the density on a bond between two like atoms of a non-metal or metalloid to those atoms.", "The remaining notes are on the crystal's structure and ground state.", "The gap in r²SCAN is typically 20 to 30% too narrow, by our tests."], "structure": {"cell": {"a": 6.96, "b": 14.947, "c": 10.614}, "sites": [["Cs", "4c", 0, 0.0186, 0.25], ["Na", "8g", 0.2422, 0.2594, 0.25], ["Y", "8f", 0, 0.3812, 0.0301], ["B", "4c", 0, 0.4827, 0.25], ["P", "8f", 0, 0.1839, 0.525], ["O", "4c", 0, 0.3896, 0.25], ["O", "8f", 0, 0.2244, 0.1084], ["O", "8f", 0, 0.266, 0.6143], ["O", "8f", 0, 0.4765, 0.6341], ["O", "16h", 0.1792, 0.1266, 0.5498]], "relaxed_in": "r²SCAN", "starting_structure": "a calculated one from the Open Quantum Materials Database"}, "values": {"mean_charges_e": {"Cs": 0.91, "Na": 0.89, "Y": 2.31, "B": 2.4, "P": 3.87, "O": -1.59}, "mean_basin_volumes_Å3": {"Cs": 37.8, "Na": 8.4, "Y": 12.3, "B": 1.6, "P": 2.8, "O": 17.1}}, "ground_state": {"method": "r²SCAN", "program": "our DFT code", "energy_above_hull_meV_per_atom": 0, "magnetic_order": "none"}, "run_times": {"this_property": ["Our DFT code, r²SCAN single point with Bader charges (38 atoms, 72 k-points): 22 s on 16 vCPUs (Intel Xeon)."]}}